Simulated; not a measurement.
{"material": "amorphous Si₃₆N₂₃H₂₁C₂₀ at 2.176 g/cm³", "family": "covalent amorphous films", "design": {"base": "Si", "second": "N", "second_percent": 23, "third": "C", "third_percent": 20, "fourth": "H", "fourth_percent": 21, "packing": 83}, "nominal_atomic_percent": {"C": 20.0, "H": 21.0, "N": 23.0, "Si": 36.0}, "method": "One cell of this glass, which learned potentials quenched from the melt and DFT then relaxed. One cell's values scatter about the glass's. Springs hindered gas molecules from forming while it was hot, and where there is Si they also hinder any O from bonding to C or H. The density is an input. So fast a quench leaves far more dangling bonds than a real film has, and the composition may really crystallise or unmix. VASP then calculated the cells in r²SCAN+rVV10 at one k-point, without spin. A cell counts as relaxed if no force is over 0.15 eV/Å. A learned potential proposes how the ions follow a strain or a field, and directions in which it slides are pinned. That can leave one cell's modulus a fifth too high. The moduli are Voigt's averages, an upper bound. Neighbours are counted within 0.4 Å of the sum of their covalent radii but not across four-membered rings, and their means are over the atoms other than hydrogen. The mean bond length averages each kind of bond's median, and leaves out bonds to hydrogen. The formation energy is from the elements' crystals and molecules, whose runs had their own cutoff and k-meshes, with no correction. The electrons' responses are plain r²SCAN's. The spectrum is of independent electrons on a finer mesh, with the empty bands raised by HSE06's shift. The index is at 633 nm, from ε∞ in a finite field, with that spectrum's dispersion. A defect's absorption can pull a cell's index below √ε∞.", "check_against_measurements": {"summary": "Against measurements on deposited films, at their measured densities, this method's mean error, and its root-mean-square error in a change, were: Young's modulus 15% high and 31% (9 cases, and 4 with no value); index 31% high and 76% (10 cases, and 7 with no value); dielectric constant κ 4% low and 23% (13 cases, and 1 with no value). Over amorphous materials of all sorts, they were 1% high and 2% for 50 bond lengths, and 1% high and 13% for 53 coordination numbers. The index did no better than predicting no change. No formation energy or thermal conductivity was compared.", "properties": {"Young's modulus": {"bar": "missed, with an error in a change of 31%, against a bar of 22% and 143% for predicting no change", "least_change_taken_as_resolved": "37%"}, "dielectric constant κ": {"bar": "missed, with an error in a change of 23%, against a bar of 15% and 40% for predicting no change", "least_change_taken_as_resolved": "27%"}, "mean bond length": {"bar": "missed, with an error in a change of 2.7% among films, against a bar of 2% and 22% for predicting no change", "least_change_taken_as_resolved": "4%"}, "mean coordination number": {"bar": "missed, with an error in a change of 13% (15% among films), against a bar of 10% and 69% for predicting no change", "least_change_taken_as_resolved": "17%"}}, "failed": {"refractive index": "an error in a change of 76%, against a bar of 3.5% and 18% for predicting no change"}}, "atoms_in_the_cell": {"C": 24, "H": 25, "N": 27, "Si": 42}, "density_g_per_cm3": 2.176, "youngs_modulus_gpa": 136.036, "mean_coordination": 3.667, "mean_bond_length_angstrom": 1.836, "formation_energy_ev_per_atom": -0.353, "pressure_gpa": -6.293, "bulk_modulus_gpa": 67.205, "shear_modulus_gpa": 58.503, "failures": [], "structure_from_the_learned_potential": {"cubic_cell_side_angstrom": 11.261, "positions_angstrom": {"C": [[4.245, 7.741, 2.549], [3.699, 8.873, 3.607], [6.592, 8.747, 3.93], [6.168, 2.819, 3.024], [1.269, 4.104, 0.992], [0.02, 5.517, 6.147], [6.786, 5.733, 2.401], [0.753, 7.231, 8.826], [8.345, 6.921, 5.802], [10.31, 11.038, 10.776], [8.063, 1.413, 0.558], [5.644, 1.192, 10.458], [1.629, 9.138, 6.494], [6.059, 4.089, 6.09], [10.781, 1.554, 8.343], [8.366, 8.609, 10.341], [8.64, 5.479, 10.88], [5.688, 6.708, 10.854], [6.546, 8.312, 8.245], [2.692, 1.909, 2.549], [2.663, 8.251, 11.087], [8.35, 4.047, 4.769], [7.795, 2.868, 8.842], [4.82, 4.03, 8.941]], "H": [[6.999, 1.582, 5.287], [1.833, 1.381, 2.98], [6.814, 9.436, 3.103], [1.349, 1.377, 0.316], [5.701, 1.071, 0.299], [0.129, 7.464, 9.708], [5.222, 10.909, 4.992], [7.74, 0.436, 0.948], [10.882, 7.85, 4.928], [8.698, 1.264, 6.589], [3.564, 1.636, 3.148], [5.034, 4.456, 6.002], [3.105, 3.378, 5.794], [0.003, 1.591, 7.355], [5.508, 6.45, 4.564], [6.994, 9.291, 8.011], [3.946, 1.396, 7.157], [5.503, 1.952, 2.957], [9.234, 8.965, 4.187], [8.542, 7.369, 1.428], [9.341, 3.595, 4.861], [3.09, 9.635, 3.119], [9.79, 10.001, 1.955], [10.868, 4.496, 6.138], [8.021, 9.618, 6.103]], "N": [[8.758, 3.796, 1.892], [2.693, 6.483, 4.827], [2.947, 5.599, 10.274], [10.807, 8.015, 0.457], [1.603, 3.454, 9.226], [3.744, 4.805, 2.593], [8.158, 0.191, 9.009], [3.465, 11.19, 0.194], [3.171, 1.487, 7.821], [6.107, 3.858, 0.557], [1.668, 10.842, 9.531], [3.457, 2.89, 11.219], [10.458, 9.858, 8.444], [7.635, 5.333, 7.889], [2.517, 3.924, 6.43], [10.329, 4.583, 8.702], [1.436, 6.857, 2.337], [2.148, 10.202, 6.926], [1.123, 9.819, 1.185], [5.46, 9.33, 11.027], [3.888, 7.206, 8.592], [1.268, 4.507, 3.748], [4.251, 10.196, 8.697], [9.954, 5.945, 3.448], [4.399, 8.638, 6.165], [10.288, 2.888, 10.798], [0.005, 4.782, 1.249]], "Si": [[11.256, 8.551, 7.61], [0.252, 5.592, 2.739], [6.397, 3.869, 7.943], [2.842, 3.204, 8.024], [5.069, 9.451, 4.756], [10.129, 6.598, 5.102], [10.701, 9.784, 0.809], [2.254, 4.101, 10.754], [4.452, 8.042, 0.543], [2.278, 3.744, 2.493], [9.926, 1.362, 0.378], [9.205, 7.383, 0.095], [9.795, 4.241, 0.555], [7.586, 5.227, 6.0], [4.755, 10.773, 10.333], [4.728, 8.566, 7.868], [8.064, 8.608, 5.013], [2.442, 7.135, 9.609], [8.661, 4.588, 9.167], [6.881, 5.565, 0.463], [7.402, 1.393, 10.026], [2.184, 10.09, 11.086], [8.13, 7.135, 7.714], [6.842, 2.959, 4.785], [6.596, 8.278, 10.136], [7.376, 2.823, 1.54], [11.157, 3.132, 9.267], [8.908, 1.46, 8.03], [3.018, 6.42, 3.036], [2.947, 8.139, 5.287], [0.031, 11.191, 9.229], [2.77, 1.467, 0.721], [8.494, 4.995, 3.142], [10.909, 6.046, 7.916], [4.996, 2.975, 10.528], [2.809, 11.069, 8.24], [1.208, 8.012, 1.055], [4.511, 5.845, 9.573], [1.693, 5.13, 5.363], [9.109, 10.076, 9.612], [5.395, 4.38, 2.309], [5.894, 7.139, 3.302]]}}, "structure_relaxed_by_dft": {"cubic_cell_side_angstrom": 11.261, "positions_angstrom": {"C": [[4.247, 7.735, 2.546], [3.692, 8.87, 3.607], [6.608, 8.729, 3.938], [6.147, 2.792, 3.023], [1.251, 4.077, 1.01], [11.253, 5.558, 6.177], [6.773, 5.707, 2.402], [0.742, 7.252, 8.818], [8.384, 6.947, 5.832], [10.347, 11.038, 10.789], [8.03, 1.403, 0.56], [5.618, 1.188, 10.441], [1.697, 9.174, 6.605], [6.028, 4.108, 6.059], [10.803, 1.562, 8.36], [8.374, 8.638, 10.408], [8.616, 5.45, 10.881], [5.691, 6.703, 10.861], [6.591, 8.285, 8.258], [2.694, 1.903, 2.586], [2.672, 8.254, 11.082], [8.333, 4.028, 4.783], [7.786, 2.841, 8.827], [4.797, 4.023, 8.926]], "H": [[6.965, 1.557, 5.306], [1.84, 1.359, 3.015], [6.848, 9.406, 3.102], [1.347, 1.301, 0.327], [5.696, 1.072, 0.279], [0.133, 7.597, 9.673], [5.251, 10.909, 4.985], [7.714, 0.41, 0.914], [10.969, 7.83, 4.714], [8.723, 1.276, 6.567], [3.571, 1.622, 3.179], [4.991, 4.452, 5.988], [2.94, 3.26, 5.793], [0.035, 1.586, 7.372], [5.523, 6.439, 4.579], [7.05, 9.269, 8.048], [4.033, 1.444, 7.225], [5.474, 1.928, 2.936], [9.251, 9.008, 4.239], [8.562, 7.301, 1.462], [9.343, 3.615, 4.859], [3.077, 9.63, 3.118], [9.771, 10.011, 1.97], [10.826, 4.541, 6.141], [7.985, 9.652, 6.131]], "N": [[8.747, 3.754, 1.905], [2.685, 6.483, 4.838], [2.962, 5.61, 10.281], [10.809, 8.027, 0.464], [1.628, 3.486, 9.255], [3.733, 4.798, 2.62], [8.188, 0.189, 9.021], [3.478, 11.19, 0.204], [3.239, 1.527, 7.869], [6.094, 3.841, 0.545], [1.697, 10.822, 9.518], [3.444, 2.887, 11.243], [10.473, 9.875, 8.434], [7.607, 5.284, 7.886], [2.493, 3.915, 6.443], [10.32, 4.56, 8.709], [1.436, 6.868, 2.342], [2.255, 10.329, 6.782], [1.125, 9.821, 1.185], [5.457, 9.322, 11.022], [3.907, 7.214, 8.594], [1.239, 4.526, 3.756], [4.266, 10.187, 8.691], [9.928, 5.924, 3.453], [4.439, 8.61, 6.15], [10.289, 2.876, 10.815], [11.231, 4.823, 1.226]], "Si": [[0.066, 8.591, 7.517], [0.236, 5.608, 2.714], [6.383, 3.872, 7.924], [2.883, 3.243, 8.061], [5.077, 9.446, 4.748], [10.165, 6.657, 5.085], [10.704, 9.776, 0.838], [2.251, 4.131, 10.811], [4.449, 8.03, 0.538], [2.239, 3.738, 2.5], [9.778, 1.356, 0.098], [9.207, 7.377, 0.119], [9.775, 4.252, 0.575], [7.579, 5.249, 5.985], [4.744, 10.758, 10.324], [4.761, 8.57, 7.861], [8.069, 8.631, 5.047], [2.433, 7.137, 9.595], [8.658, 4.56, 9.17], [6.871, 5.556, 0.469], [7.359, 1.381, 9.976], [2.196, 10.093, 11.087], [8.18, 7.089, 7.764], [6.817, 2.94, 4.79], [6.612, 8.276, 10.159], [7.34, 2.822, 1.543], [11.195, 3.154, 9.25], [8.929, 1.453, 8.018], [3.01, 6.418, 3.053], [2.933, 8.148, 5.319], [0.069, 11.189, 9.212], [2.755, 1.462, 0.743], [8.48, 4.977, 3.145], [10.809, 6.122, 7.937], [4.968, 2.974, 10.52], [2.83, 11.083, 8.194], [1.225, 8.01, 1.05], [4.516, 5.85, 9.573], [1.671, 5.142, 5.384], [9.139, 10.04, 9.593], [5.372, 4.365, 2.328], [5.896, 7.127, 3.305]]}}, "run_times": ["melt and quenches on learned NEPs in LAMMPS, and an anneal on PET-MAD-S 1.6, 6 runs (117 to 119 atoms): 3,265 to 6,068 s each on 4 vCPUs (AMD EPYC, Intel Xeon).", "r²SCAN+rVV10 relaxation in VASP, 6 runs (117 to 119 atoms): 298 to 1,849 s each on 16 vCPUs (AMD EPYC, Intel Xeon).", "r²SCAN response to a field in VASP, 4 runs (117 to 119 atoms): 763 to 2,461 s each on 16 vCPUs (AMD EPYC, Intel Xeon).", "r²SCAN response to a field in VASP (again, by damped steps, as the Born charges had missed their sum rule), 3 runs (117 to 119 atoms): 1,363 to 3,384 s each on 16 vCPUs (AMD EPYC, Intel Xeon).", "r²SCAN+rVV10 force constants in VASP, 4 runs (117 to 119 atoms): 525 to 1,214 s each on 16 vCPUs (AMD EPYC, Intel Xeon).", "r²SCAN+rVV10 elastic constants in VASP, 6 runs (117 to 119 atoms): 884 to 1,805 s each on 16 vCPUs (AMD EPYC, Intel Xeon).", "HSE06 levels in VASP, 4 runs (117 to 119 atoms): 138 to 283 s each on 16 vCPUs (AMD EPYC).", "r²SCAN optical spectrum in VASP, 4 runs (117 to 119 atoms): 431 to 720 s each on 16 vCPUs (AMD EPYC, Intel Xeon)."]}